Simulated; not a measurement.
{"formula": "C7H9FN2O2", "space_group": "P-1", "property": "Bader charges", "method": {"name": "r²SCAN+rVV10, with Bader's analysis of the density", "program": "our DFT code", "known_error": "In our tests on over 100 crystals, our DFT code's and VASP's mean charges of an element differed by 0.01 e in the median, and by about 0.3 e at most, in perchlorates, where our DFT code's match a calculation with all the electrons."}, "notes": ["Sites are numbered by element in the order of the structure's list, and are given only where an element's atoms differ by 0.05 e or more.", "A Bader charge is not an oxidation state: in a salt it's usually smaller, and in an alloy it also counts how the atoms share the space.", "Our own script averages the atoms' charges, and gives any maximum of the density on a bond between two like atoms of a non-metal or metalloid to those atoms.", "The remaining notes are on the crystal's structure and ground state.", "In a crystal of molecules, the gap in r²SCAN+rVV10 was typically 35 to 45% narrower than by G₀W₀ in our tests."], "structure": {"cell": {"a": 4.343, "b": 8.171, "c": 10.638, "alpha": 91.07, "beta": 78.63, "gamma": 83.94}, "sites": [["C", "2i", 0.0455, 0.2245, 0.1893], ["C", "2i", 0.0738, 0.0751, 0.2441], ["C", "2i", 0.1074, 0.2748, 0.955], ["C", "2i", 0.1504, 0.9674, 0.6479], ["C", "2i", 0.268, 0.2647, 0.0708], ["C", "2i", 0.3298, 0.5738, 0.3499], ["C", "2i", 0.3952, 0.6933, 0.6598], ["H", "2i", 0.0403, 0.1549, 0.9309], ["H", "2i", 0.1048, 0.6372, 0.0246], ["H", "2i", 0.1323, 0.6404, 0.4158], ["H", "2i", 0.2658, 0.3148, 0.8715], ["H", "2i", 0.3505, 0.3831, 0.0888], ["H", "2i", 0.2762, 0.5676, 0.2542], ["H", "2i", 0.4745, 0.1729, 0.0514], ["H", "2i", 0.4395, 0.1395, 0.4752], ["H", "2i", 0.4542, 0.3685, 0.6522], ["O", "2i", 0.147, 0.1028, 0.5969], ["O", "2i", 0.3621, 0.4108, 0.3989], ["N", "2i", 0.1952, 0.6565, 0.7605], ["N", "2i", 0.3834, 0.8403, 0.6034], ["F", "2i", 0.3154, 0.9587, 0.1975]], "relaxed_in": "r²SCAN+rVV10", "starting_structure": "a measured one from the Crystallography Open Database"}, "values": {"mean_charges_e": {"C": 0.69, "H": 0.1, "O": -1.2, "N": -1.32, "F": -0.69}, "charges_of_unlike_sites_e": {"C1": 0.55, "C2": 0.49, "C3": 0.0, "C4": 1.47, "C5": 0.04, "C6": 0.41, "C7": 1.88, "H1": 0.01, "H2": 0.01, "H3": 0.1, "H4": 0.04, "H5": 0.03, "H6": 0.05, "H7": 0.04, "H8": 0.55, "H9": 0.07, "O1": -1.24, "O2": -1.16, "N1": -1.29, "N2": -1.36}, "mean_basin_volumes_Å3": {"C": 7.7, "H": 6.1, "O": 15.7, "N": 14.1, "F": 15.6}}, "ground_state": {"method": "r²SCAN+rVV10", "program": "our DFT code", "energy_above_hull_meV_per_atom": 249, "magnetic_order": "none"}, "notes_on_the_results": {"notes": ["The remaining notes are on the crystal's structure and ground state.", "Its volume ends 10% smaller than in the measured structure from which it began. The calculation leaves out thermal and zero-point expansion."]}, "run_times": {"this_property": ["Our DFT code, r²SCAN+rVV10 single point with Bader charges (42 atoms, 108 k-points): 28 s on 16 vCPUs (Intel Xeon)."]}}